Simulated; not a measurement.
{"formula": "Sr2CaWO6", "space_group": "P2_1/c", "property": "point defect", "of": {"defect": "F on O's site", "site": ["O", "4e", 0.2691, 0.7325, 0.4524]}, "method": {"name": "HSE06 supercell at one k-point, with the atoms held where r²SCAN left them after a search in PBEsol, and corrected for its size", "program": "VASP 6.6.1, with our DFT code for the band gap and the permittivities, and pydefect 0.10.1 for the correction"}, "notes": ["Charges from +1 to −1 were calculated, in a supercell of 80 atoms whose images lie 11.5 Å apart. There, at one mean-value k-point, away from Γ, VASP relaxed twelve defect structures with PBEsol, and then, with r²SCAN, the best at each charge that the defect held. A relaxation stops, often at its first step in the second functional, once it is predicted to gain under 4 meV more in the first or 8 meV in the second, and that gain is counted. One that runs out of steps may have up to 50 meV left. The size correction (after Kumagai and Oba) uses a static permittivity of 19 to 21 by axis. Of three sites it is on the one that is lowest at a charge of +1, by 0.01 and 0.08 eV in PBEsol. Its other charges were started only there, and on another site its levels may differ.", "Only the nearest neighbours are listed, so longer bonds may be left out.", "In such a compound of W, HSE06's gap may be too wide as well as too narrow, and the levels' depths err with it.", "The remaining notes are on the crystal's structure and ground state.", "In a wide-gap oxide of Ti, V, Nb, Ta, Mo or W, the gap in r²SCAN is typically 0 to 15% below the measured edge of absorption, by our tests."], "caution": "Some of these results are doubtful; see the notes after them.", "values": {"host_band_gap_eV": 4.63, "stable_charges": [1, 0], "further_charges_may_be_stable": true, "transition_levels": [{"charges": "+1/0", "above_valence_band_eV": null, "below_conduction_band_eV": null}]}, "structure": {"cell": {"a": 5.759, "b": 5.876, "c": 10.026, "beta": 125.22}, "sites": [["Sr", "4e", 0.2391, 0.0426, 0.7485], ["Ca", "2a", 0, 0, 0], ["W", "2d", 0.5, 0, 0.5], ["O", "4e", 0.1918, 0.1874, 0.4602], ["O", "4e", 0.2691, 0.7325, 0.4524], ["O", "4e", 0.3557, 0.0271, 0.2733]], "relaxed_in": "r²SCAN", "starting_structure": "a measured one from the Crystallography Open Database"}, "ground_state": {"method": "r²SCAN", "program": "our DFT code", "energy_above_hull_meV_per_atom": 0, "magnetic_order": "none"}, "notes_on_the_results": {"notes": ["VASP then ran HSE06 on two of the defect's structures and on the perfect cell, with the atoms held. Those are the states that were stable in r²SCAN or might become so, and the hybrid hasn't tested any other charge. The valence-band top is the perfect cell's highest level, moved by r²SCAN's step from its k-point to the true top, and the gap of 4.6 eV is HSE06's by our DFT code. These values leave out spin–orbit coupling, which narrows the ground state's gap by 0.04 eV.", "As the Fermi level rises through the gap, the defect's charge goes from +1 to 0. (+1/0) isn't settled: at a charge of 0, the study in r²SCAN, with self-interaction taken out, traps its electron, and the hybrid binds it less than that study does, and by under 0.6 eV if at all, on a structure from that study. It isn't known whether the defect can turn negative.", "Counting from the valence-band top, the study from r²SCAN's energies, in the same gap, has (+1/0) at 3.74 eV. That study's energy at a charge of 0 isn't plain r²SCAN's, whose self-interaction tends to spread a carrier. The trapped electron's energy is taken from its orbital, as calculated in the same structure without that carrier.", "At a charge of +1, it has 1 W at 2.24 Å, 1 Ca at 2.30 Å, 3 Sr at 2.52 to 2.98 Å and 3 O at 2.73 Å, where O had 1 W at 1.93 Å, 1 Ca at 2.31 Å, 3 Sr at 2.53 to 2.91 Å and 3 O at 2.72 Å.", "With self-interaction taken out, the study in r²SCAN traps an electron 0.89 eV from the conduction-band bottom, at a charge of 0. Methods can differ by half an eV or more on such a carrier, even on one structure.", "At a charge of −1 the extra electrons spread widely from each of the search's usual starting structures that settled in PBEsol, whose conduction band lies too low. So four distorted starting structures were relaxed again at a k-point where that band lies 0.12 eV higher. None gave a settled structure with those electrons localised in the gap. A DX centre isn't ruled out.", "These further numbers aren't settled. A state at a charge of 0 isn't counted, since a carrier is bound less than in r²SCAN with its self-interaction taken out. If it is counted, then by HSE06's own states, at +1 and 0, (+1/0) lies 0.45 eV below the conduction-band bottom.", "No starting structure put a second electron into the first one's distortion, so a state with two may lie lower than any here, which would deepen its level or add one."], "on_the_method": {"known_error": "Twenty donors' levels were 0.13 eV from measured ones on average, but the eight deeper than 0.1 eV were 0.3 off and the worst 1.2."}}, "run_times": {"this_property": ["Our DFT code, r²SCAN single point (20 atoms, 36 k-points): 10 s on 4 vCPUs (Intel Xeon).", "Our DFT code, HSE06 single point with band energies (20 atoms, 24 k-points, bands at 5 k-points): 2.0 min on 16 vCPUs (AMD EPYC).", "Our DFT code, r²SCAN single point with band energies (20 atoms, 64 k-points, bands at 4 k-points): 17 s on 4 vCPUs (AMD EPYC).", "Our DFT code, r²SCAN DFPT Γ-point phonons, permittivity and Born charges with their ground state (20 atoms, 36 k-points, further k-points of its own for the field's response): 57 s on 16 vCPUs (AMD EPYC).", "pydefect, finite-size charge corrections, 15 runs: 2 to 3 s each on 4 vCPUs (AMD EPYC), summing to 39 s.", "Its runs, timed or not, include those on the perfect crystal, and the semilocal search for the defect's structures."]}}